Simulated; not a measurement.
{"formula": "Tl2PuSbSe4", "space_group": "P2/m", "property": "electric field gradients and quadrupole couplings", "method": {"name": "r²SCAN+rVV10", "program": "dft", "known_error": "In our tests on 74 crystals, none a known magnet or with a U, 83 quadrupole couplings lay typically 10% from the measured ones, but small ones can be far off, and in four salts with nearly degenerate d orbitals Fe's Mössbauer splittings were mostly 1.6 to 3 times too large."}, "notes": ["The gradients are for atoms at rest. Vzz is the tensor's principal value of largest size. A coupling is the size of eQVzz/h, for the isotope's tabulated quadrupole moment Q (Stone, IAEA, INDC(NDS)-0833, 2021). A site's number counts its element's sites in the structure's order.", "Spin–orbit coupling is left out, which can move the gradients at and beside Tl, Pu and Sb. In our tests it moved some heavy elements' by next to nothing, and Bi's in Bi₂Se₃ by over half.", "We haven't compared a gradient at Tl1 and Tl2 with measurement, so the known error doesn't cover it.", "The gradients are those of the magnetic state, whose order, uneven filling of the orbitals or slight distortion can give a site a gradient or an asymmetry that the structure's symmetry forbids. Where it makes a site's atoms differ, the largest is given. An NQR line leaves out the hyperfine field of that order, which would split it.", "The remaining notes are on the crystal's structure and ground state.", "A partly filled 5f shell has several states in r²SCAN, and a calculation can end in one that is up to 0.1 eV per atom above the lowest, with another gap and another ranking of the magnetic orders.", "r²SCAN puts the filled 5f levels of plutonium too high and the empty ones too low, so the real gap may be much wider than r²SCAN's.", "The ground state's two gaps alone don't show whether spin–orbit coupling has inverted the bands.", "With spin–orbit coupling a gap in r²SCAN+rVV10 is usually too narrow, unless the bands are inverted, so it needn't be nearer the real one than the gap without.", "r²SCAN+rVV10 can choose the wrong magnetic order, or give one to a crystal that really has none."], "caution": "Some of these results are doubtful; see the notes after them.", "values": {"sites": {"Tl1": {"Vzz_1e21_V_per_m2": -5.15, "asymmetry": 0.21}, "Tl2": {"Vzz_1e21_V_per_m2": -5.76, "asymmetry": 0.18}, "Pu": {"Vzz_1e21_V_per_m2": null}, "Sb": {"Vzz_1e21_V_per_m2": -3.53, "asymmetry": 0.94, "Vzz_axis": "at 56° to its shortest bond (to Se)", "isotope": "121Sb", "quadrupole_coupling_size_MHz": 46.3, "highest_NQR_line_MHz": 12.4}, "Se1": {"Vzz_1e21_V_per_m2": 16.8, "asymmetry": 0.39}, "Se2": {"Vzz_1e21_V_per_m2": -16.1, "asymmetry": 0.13}}}, "structure": {"cell": {"a": 7.316, "b": 4.225, "c": 7.923, "beta": 107.89}, "sites": [["Tl", "1a", 0, 0, 0], ["Tl", "1e", 0.5, 0.5, 0], ["Pu", "1f", 0, 0.5, 0.5], ["Sb", "1g", 0.5, 0, 0.5], ["Se", "2m", 0.2386, 0, 0.7097], ["Se", "2n", 0.2654, 0.5, 0.2901]], "relaxed_in": "r²SCAN+rVV10", "starting_structure": "a calculated one from the Alexandria database"}, "ground_state": {"method": "r²SCAN+rVV10", "program": "dft", "energy_above_hull_meV_per_atom": 6, "magnetic_order": "antiferromagnetic"}, "notes_on_the_results": {"notes": ["In 10²¹ V/m², Vzz comes out as +10.6 (asymmetry 0.38) at Pu. That isn't given as a value, since the f shell may be partly filled, and this calculation can't be relied on for which of its orbitals are filled.", "By Löwdin's projections, Sb's p orbital along the axis of Vzz holds 0.81 electrons, and the two across it 0.77 each on average. These counts move charge from anions to cations, so they compare only between sites with like neighbours, and to about 0.03 electron. In our tests an imbalance of under 0.2 electron followed the gradient poorly.", "Where the asymmetry is near 1, Vzz's sign and axis say little.", "The remaining notes are on the crystal's structure and ground state.", "The ground state's moments on plutonium are the spins alone, without the orbital moments that spin–orbit coupling brings. The real moments on plutonium, and their order, may be quite different, or they may vanish."]}, "run_times": {"this_property": ["r²SCAN+rVV10 single point with electric field gradients (16 atoms, 100 k-points, spin-polarised): 65 s on 16 vCPUs (AMD EPYC).", "r²SCAN+rVV10 single point (16 atoms, 100 k-points, spin-polarised): 69 s on 16 vCPUs (AMD EPYC).", "Together these used 36 vCPU-minutes."]}}